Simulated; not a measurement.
{"formula": "TiFe2Pd8", "space_group": "C2/m", "property": "Bader charges", "method": {"name": "r²SCAN, with Bader's analysis of the density", "program": "our DFT code", "known_error": "In our tests on over 100 crystals, our DFT code's and VASP's mean charges of an element differed by 0.01 e in the median, and by about 0.3 e at most, in perchlorates, where our DFT code's match a calculation with all the electrons."}, "notes": ["Sites are numbered by element in the order of the structure's list, and are given only where an element's atoms differ by 0.05 e or more.", "A Bader charge is not an oxidation state: in a salt it's usually smaller, and in an alloy it also counts how the atoms share the space.", "Our own script averages the atoms' charges, and gives any maximum of the density on a bond between two like atoms of a non-metal or metalloid to those atoms.", "Electrons between the atoms, as in an electride, count as an atom's unless the density has a maximum there.", "The remaining notes are on the crystal's structure and ground state.", "r²SCAN puts the magnetic metals Cr, Fe and Co too low in energy beside many of their compounds, so one that has been made can seem unstable, most of all where that element is among its competing phases.", "r²SCAN can give a metal moments that are too large, or that the real one lacks, and can choose the wrong order."], "values": {"mean_charges_e": {"Ti": 1.59, "Fe": 0.77, "Pd": -0.39}, "charges_of_unlike_sites_e": {"Pd1": -0.4, "Pd2": -0.37, "Pd3": -0.44, "Pd4": -0.36}, "mean_basin_volumes_Å3": {"Ti": 9.5, "Fe": 10.8, "Pd": 16.1}}, "structure": {"cell": {"a": 13.747, "b": 3.946, "c": 6.174, "beta": 107.3}, "sites": [["Ti", "2a", 0, 0, 0], ["Fe", "4i", 0.2779, 0, 0.3511], ["Pd", "4i", 0.1014, 0, 0.4562], ["Pd", "4i", 0.18, 0, 0.9191], ["Pd", "4i", 0.3572, 0, 0.8048], ["Pd", "4i", 0.4569, 0, 0.2683]], "relaxed_in": "r²SCAN", "starting_structure": "a calculated one from the Alexandria database"}, "ground_state": {"method": "r²SCAN", "program": "our DFT code", "energy_above_hull_meV_per_atom": 36, "magnetic_order": "ferromagnetic"}, "run_times": {"this_property": ["Our DFT code, r²SCAN single point with Bader charges (11 atoms, 640 k-points, spin-polarised): 70 s on 16 vCPUs (AMD EPYC)."]}}